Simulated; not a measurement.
{"molecule": "TiCl3(NC4H8)", "what": "The cross section and rate for the ionisation of trichloro(pyrrolidino)titanium by electrons, with its polarisability, in the gas", "formula": "C4H8Cl3NTi", "ligands": {"NC4H8": "pyrrolidino"}, "about": "Each species is calculated as one molecule in vacuum, in its lowest form found. Molecules are chosen to fill series, and some have never been made.", "series": ["The ions of MCl3(NC4H8), in the gas", "The ions of TiCl3X, in the gas"], "method": {"structure": "The lowest form found of the neutral, a singlet, from starts that the learned potential OrbMol-v2 proposed. It was relaxed in ωB97X-D3(BJ), in PySCF.", "cross_section": "The binary-encounter-Bethe (BEB) model of Kim and Rudd (Phys. Rev. A 50, 3954), a formula with no fitted constant, on the binding and kinetic energies of Hartree–Fock orbitals from PySCF 2.15.1. Those are in def2-TZVP. The level with the largest share (98%) of the orbital that ωB97X-D3(BJ)'s ion lacks is moved to ωB97M-V's vertical ionisation energy, as is any that lies above that, and the others keep Hartree–Fock's energies, which are often too deep. The rates depend strongly on those levels, so they're rougher than the peak. It's the total over all the ions that a collision gives, but leaves out excitation followed by autoionisation. Orbitals of like energies are listed together. Atoms beyond Ne have that basis uncontracted, and SBKJC core potentials, after Huo and Kim (Chem. Phys. Lett. 319, 576). Ionisation from those cores is left out.", "on_G₀W₀'s_levels": "The same sum, on ωB97X-D3(BJ)'s orbitals in that basis, with their binding energies from PySCF's G₀W₀ (density-fitted, by analytic continuation), and with no level moved. Each estimates a band of the photoelectron spectrum, without spin–orbit coupling, though beyond about 20 eV a real band often breaks up into satellites. Levels that DFT puts deeper than 40 eV only keep DFT's energies, and are marked so. A level's make-up is Löwdin's, in the free atoms' orbitals.", "dipole_and_polarisability": "ωB97M-V without its VV10 term, in PySCF, with all electrons in x2c-TZVPPall and diffuse functions. The polarisability is the electronic part alone, from the dipole in small static fields."}, "checks_against_measurements": ["On 1 measured peak cross section of a transition metal's compound, BEB on Hartree–Fock's levels is off by 0.30 Å² (2.0%), but that is too few to judge. BEB on G₀W₀'s levels is off by 9.7%.", "The rates, and the cross sections away from the peak, aren't checked.", "On 23 measured first photoelectron bands of transition metals' compounds (mostly closed shells), G₀W₀ is off by a mean of 0.25 eV (2.6%) and at most 0.7 eV, which passes the limit of 5% that was set beforehand. Their deeper levels aren't checked.", "On 16 measured polarisabilities (of hydrides, halides, three metallocenes and OsO4), ωB97M-V is off by a mean of 0.31 Å³ (3.6%), which passes the limit of 6% that was set beforehand, as do its trends. It had no case like this one, so this counts as unchecked."], "vertical_ionisation_energy_eV": {"ωB97M-V": 9.11, "PBE0-D3(BJ)": 8.92, "r²SCAN-D4": 8.77, "B2GP-PLYP-D3(BJ)": 9.17}, "Hartree–Fock_orbitals_[binding_eV,kinetic_eV,electrons]": [[10.5, 42.8, 2, "moved to the ionisation energy"], [12.1, 23.9, 2], [12.7, 25.1, 4], [13.0, 27.3, 2], [13.4, 26.0, 6], [13.7, 35.0, 2], [14.0, 32.1, 6], [14.2, 42.4, 2], [14.6, 26.3, 2], [15.3, 36.1, 2], [16.1, 32.7, 2], [16.6, 26.8, 2], [18.8, 28.5, 4], [22.1, 40.5, 2], [22.4, 34.9, 2], [27.5, 37.8, 2], [28.4, 42.2, 2], [29.2, 16.0, 6], [33.6, 44.2, 2], [53.9, 66.3, 6], [84.3, 37.7, 2], [306.5, 435.9, 8], [424.0, 601.9, 2]], "BEB_cross_section_Å²": {"10 eV": 0.121, "12 eV": 0.404, "15 eV": 2.27, "20 eV": 7.52, "30 eV": 15.1, "50 eV": 21.6, "70 eV": 23.0, "100 eV": 22.6, "200 eV": 18.0, "500 eV": 10.6, "1000 eV": 6.41}, "its_peak": {"eV": 76, "Å²": 23.1}, "BEB_rate_coefficient_for_Maxwellian_electrons_m³_per_s": {"kT = 2 eV": {"value": 3.7e-16, "with_the_methods'_highest_and_lowest_ionisation_energies": [3.7e-16, 4.2e-16]}, "kT = 3 eV": {"value": 3.5e-15, "with_the_methods'_highest_and_lowest_ionisation_energies": [3.5e-15, 3.7e-15]}, "kT = 5 eV": {"value": 2.6e-14, "with_the_methods'_highest_and_lowest_ionisation_energies": [2.6e-14, 2.7e-14]}, "kT = 10 eV": {"value": 1.5e-13, "with_the_methods'_highest_and_lowest_ionisation_energies": [1.5e-13, 1.5e-13]}}, "on_G₀W₀'s_levels": {"G₀W₀_levels_[binding_eV,kinetic_eV,electrons,make-up]": [[9.5, 45.4, 2, "50% N 2p"], [11.2, 24.3, 2, "99% Cl 3p"], [11.6, 26.0, 4, "86% Cl 3p"], [11.9, 27.4, 2, "78% Cl 3p"], [12.3, 26.9, 4, "67% Cl 3p"], [12.5, 39.6, 2, "34% C 2p, 33% Cl 3p"], [12.6, 28.6, 2, "34% Cl 3p, 32% C 2p"], [12.7, 33.5, 4, "76% Cl 3p"], [13.1, 38.6, 4, "58% C 2p"], [13.2, 28.7, 2, "70% Cl 3p"], [14.2, 35.7, 2, "47% C 2p, 26% H 1s"], [14.8, 34.9, 2, "47% C 2p, 25% N 2p"], [15.5, 27.6, 2, "64% C 2p, 30% H 1s"], [17.0, 31.3, 2, "52% C 2p"], [17.3, 27.3, 2, "59% C 2p, 20% H 1s"], [19.7, 41.2, 2, "32% C 2p, 26% H 1s"], [20.1, 36.0, 2, "30% C 2p, 29% C 2s"], [24.1, 38.9, 2, "53% C 2s, 21% H 1s"], [24.2, 16.3, 6, "90% Cl 3s"], [24.5, 43.3, 2, "42% C 2s, 21% C 2p"], [28.6, 44.5, 2, "35% C 2s, 33% N 2s"], [46.0, 65.1, 6, "98% Ti 3p", "DFT's"], [71.3, 37.0, 2, "97% Ti 3s", "DFT's"], [280.6, 435.5, 8, "99% C 1s", "DFT's"], [393.0, 601.3, 2, "100% N 1s", "DFT's"]], "BEB_cross_section_Å²": {"10 eV": 0.0559, "12 eV": 0.476, "15 eV": 3.69, "20 eV": 9.81, "30 eV": 18.4, "50 eV": 25.2, "70 eV": 26.5, "100 eV": 25.7, "200 eV": 20.3, "500 eV": 11.8, "1000 eV": 7.14}, "its_peak": {"eV": 72, "Å²": 26.6}, "BEB_rate_coefficient_for_Maxwellian_electrons_m³_per_s": {"kT = 2 eV": 5.1e-16, "kT = 3 eV": 4.8e-15, "kT = 5 eV": 3.4e-14, "kT = 10 eV": 1.8e-13}, "agreement": "Its first level, at 9.52 eV, is 4% above ωB97M-V's vertical ionisation energy. Its peak is 15% above that on Hartree–Fock's levels, and its rate at kT = 3 eV is 37% above theirs."}, "in_ωB97M-V": {"dipole_moment_D": 4.68, "mean_polarisability_Å³": 20.1}, "atoms_in_ωB97X-D3(BJ)_Å": "Ti 0.000 0.000 0.000; Cl -1.211 -0.909 -1.605; Cl 2.112 0.078 -0.604; Cl -0.823 1.904 0.694; C -0.628 -2.383 3.355; C -0.266 -3.345 2.220; C 0.561 -2.457 1.289; N -0.089 -1.135 1.400; C -0.921 -1.069 2.619; H -1.482 -2.720 3.960; H 0.234 -2.255 4.030; H -1.175 -3.687 1.701; H 0.291 -4.232 2.556; H 1.609 -2.380 1.627; H 0.569 -2.805 0.244; H -1.983 -1.001 2.333; H -0.672 -0.173 3.206", "run_times": ["ωB97X-D3(BJ) relaxations of a neutral species, with its vibrations, and its single points in four functionals and with spin–orbit coupling, and its ions at that structure, its Hartree–Fock orbitals and its dipole in small fields, in PySCF (17 atoms): 1,473 s on 8 vCPUs (AMD EPYC).", "ωB97X-D3(BJ) single points of a neutral and its cation, with the neutral's Hartree–Fock orbitals and G0W0 levels, in PySCF (17 atoms): 340 s on 8 vCPUs (AMD EPYC)."]}